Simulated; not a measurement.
{"formula": "SrLaAu2", "space_group": "P4/mmm", "property": "electric field gradients and quadrupole couplings", "method": {"name": "r²SCAN", "program": "dft", "known_error": "These runs use's own PAW data, which differ from the ground state's."}, "notes": ["The gradients are for atoms at rest. Vzz is the tensor's principal value of largest size. A coupling is the size of eQVzz/h, for the isotope's tabulated quadrupole moment Q (Stone, IAEA, INDC(NDS)-0833, 2021).", "Spin–orbit coupling is left out, which can move the gradients at and beside Au. In our tests it moved some heavy elements' by next to nothing, and Bi's in Bi₂Se₃ by over half."], "caution": "Some of these results are doubtful; see the notes after them.", "structure": {"cell": {"a": 3.797, "c": 7.633}, "sites": [["Sr", "1a", 0, 0, 0], ["La", "1b", 0, 0, 0.5], ["Au", "2h", 0.5, 0.5, 0.2749]], "relaxed_in": "r²SCAN", "starting_structure": "a calculated one from the Alexandria database"}, "values": {"sites": {"Sr": {"Vzz_1e21_V_per_m2": -1.55, "asymmetry": 0.0, "isotope": "87Sr", "quadrupole_coupling_size_MHz": 11.4, "highest_NQR_line_MHz": 1.9}, "La": {"Vzz_1e21_V_per_m2": 0.46, "asymmetry": 0.0, "isotope": "139La", "quadrupole_coupling_size_MHz": 2.31, "highest_NQR_line_MHz": 0.494}, "Au": {"Vzz_1e21_V_per_m2": -4.88, "asymmetry": 0.0, "Vzz_axis": "along c (towards a neighbouring Au)", "isotope": "197Au", "quadrupole_coupling_size_MHz": 64.5, "highest_NQR_line_MHz": 32.3}}}, "ground_state": {"method": "r²SCAN", "program": "dft", "energy_above_hull_meV_per_atom": 39, "magnetic_order": "none"}, "notes_on_the_results": {"notes": ["By Löwdin's projections in the DFT code, Au's d orbitals hold 9.63 electrons, and dxy + dx²−y² − (dxz + dyz)/2 − dz² is −0.01, with z along the axis of Vzz. These counts move charge from anions to cations, so they compare only between sites with like neighbours, and to about 0.03 electron. A positive imbalance makes Vzz more positive, but uneven p orbitals, which aren't counted, often outweigh it.", "The gradient at Au is less sure than the known error says. Those of linear gold(I) were 11 to 38% too small, and those of square-planar gold(III) up to 1.9 mm/s off, most of all where the measured one is near zero.", "At Sr and La, a coarser mesh of k-points may change the gradient by up to a quarter, or by 0.04 × 10²¹ V/m² where it is small.", "The remaining notes are on the crystal's structure and ground state.", "Another structure of this formula, one from Alexandria in space group Amm2, lies 16 meV per atom below the crystal."]}, "run_times": {"this_property": ["r²SCAN single point with electric field gradients (4 atoms, 8,820 k-points): 3.5 min on 4 vCPUs (Intel Xeon).", "r²SCAN single point with electric field gradients on a coarser k-mesh as a check (4 atoms, 3,584 k-points): 39 s on 4 vCPUs (Intel Xeon).", "r²SCAN single point (4 atoms, 1,960 k-points): 27 s on 4 vCPUs (Intel Xeon).", "Together these used 18 vCPU-minutes."]}}